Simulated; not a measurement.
{"formula": "Zr4InN2", "space_group": "Cmcm", "property": "orbital make-up of the electronic states", "method": {"name": "r²SCAN, with Löwdin's projections of the states", "program": "our DFT code", "known_error": "In our tests on 61 crystals, our DFT code and VASP agreed within 0.05 eV on a centre and 1 point on a share nine times in ten, but another choice of orbitals often changes a share by 10 to 60% of itself, and typically moves a centre by 0.1 eV, or by 0.3 for an early metal's d and 0.7 for a metal's p."}, "notes": ["Our DFT code projects the states on free atoms' orbitals, made orthogonal by Löwdin's method, and our own script averages over energy, so counts and shares are approximate.", "A shell's centre is the mean energy of the middle 80% of its filled states, over all its element's atoms, and its marks are the means around their 10% and 90% points. Its count includes its share of the bonds, so a formally empty shell has one too.", "What a shell has below the lowest energy that is counted, as in the 2s bands of N, O and F, is left out, so its count can be short.", "Energies are from the Fermi level, and states are counted down to −12 eV, or −17 for In 5s. A shell may have gaps between its marks, so its centre is a mean and needn't be a level. Weight in a distant band can pull a mark far out, and the centre too.", "Densities of states are of both spins, and are converged to about 5%, except beside narrow peaks and in dips. Those at the Fermi level are averaged over about 0.1 eV, so beside a steep edge they take in its tail.", "The rest of the states lies in shells that aren't named, such as most elements' outer s, or in no orbital, as between the atoms. Most metals' empty p shells aren't projected on, so their neighbours' counts and shares take in part of that weight.", "These states are calculated without spin–orbit coupling, which would split In 5p."], "values": {"filled_shells": {"Zr 4d": {"electrons_per_atom": 2.8, "centre_eV": -2.55, "lower_mark_eV": -5.6, "upper_mark_eV": -0.5}, "In 5s": {"electrons_per_atom": 1.1, "centre_eV": -6.45, "lower_mark_eV": -7.6, "upper_mark_eV": -4.0}, "In 5p": {"electrons_per_atom": 2.4, "centre_eV": -2.4, "lower_mark_eV": -4.9, "upper_mark_eV": -1.2}, "N 2p": {"electrons_per_atom": 4.1, "centre_eV": -4.87, "lower_mark_eV": -5.9, "upper_mark_eV": -3.7}}, "states_at_the_fermi_level_per_eV_per_atom": 0.36, "mean_states_per_eV_per_atom_in_ranges_from_the_fermi_level": {"−1.5 to 0 eV": 0.47, "−0.3 to 0 eV": 0.34, "0 to 0.3 eV": 0.39, "0 to 1.5 eV": 0.5}, "shares_at_the_fermi_level_percent": {"Zr 4d": 87, "In 5p": 6, "N 2p": 4, "the rest": 3}, "states_at_the_fermi_level_per_eV_per_atom_of_its_element": {"Zr 4d": 0.54, "In 5s": 0.008, "In 5p": 0.14, "N 2p": 0.052}}, "structure": {"cell": {"a": 3.43, "b": 11.416, "c": 11.84}, "sites": [["Zr", "4a", 0, 0, 0], ["Zr", "4c", 0, 0.4101, 0.25], ["Zr", "8f", 0, 0.2562, 0.5996], ["In", "4c", 0, 0.1098, 0.25], ["N", "8f", 0, 0.3678, 0.0609]], "relaxed_in": "r²SCAN", "starting_structure": "a calculated one from the Alexandria database"}, "ground_state": {"method": "r²SCAN", "program": "our DFT code", "energy_above_hull_meV_per_atom": 87, "magnetic_order": "none"}, "notes_on_the_results": {"notes": ["Within 1.5 eV of the Fermi level the density of states, per eV and atom and averaged over about 0.1 eV, is highest (0.74) at −0.90 eV. It stays above half of that from −2.78 to −0.53 eV, which reaches beyond those 1.5 eV. Within 1.5 eV of the Fermi level it is lowest (0.33) at −0.35 eV."]}, "run_times": {"this_property": ["Our DFT code, r²SCAN single point with density of states (14 atoms, 363 k-points, 2,400-point k-mesh for the density of states): 60 s on 16 vCPUs (AMD EPYC)."]}}